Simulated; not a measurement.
{"material": "amorphous SiO₂/largely crystalline HfO₂ with an oxide layer of 75% Sm and 25% Rb", "family": "dipole layers between amorphous silica and largely crystalline hafnia", "design": {"dopant": "Rb", "codopant": "Sm", "share": 75}, "added_cations_1e14_per_cm2": {"Rb": 1.81, "Sm": 5.44}, "method": "Learned potentials made this structure. NEP89 quenched the two films, and PET-MAD relaxed them, and then, with every mass set to 25 u, melted the middle of the stack at 5000 K, held it at 3200 K for 4.5 ps, cooled it to 1400 K in 9 ps and then to 100 K, and relaxed it. r²SCAN in our DFT code at 500 eV (PAW, Γ point, dipole correction) then relaxed it for up to 12 steps, towards 0.12 eV/Å. Atoms tagged 0 stayed where the potentials put them, and those tagged 2 moved as one body. The undoped stacks' and crystalline oxides' values were calculated beforehand in our DFT code, with the same PAW files. A threshold shift is the vacuum step of a blank, which is the same stack with a layer of HfO₂, less this stack's. The learned potential is poor for open 4f shells, so it melted Y in place of Sm, and only the DFT relaxation tells the two apart. There Sm is trivalent, with its 4f electrons held in the core, so their levels are left out of the gap.", "check_against_measurements": "This method missed its check: for six elements, differences between mean shifts were 0.32 V off, where 0.25 was allowed and predicting no change gives 0.44. That supports a large change's direction, and not its size. The other quantities are unchecked. No measured shift was compared for Rb. No measured shift was compared for Sm.", "limits": "There is no silicon channel, gate metal or fixed charge, and the layer was put at the interface by hand. The potentials have no explicit long-range electrostatics. PET-MAD's energies favour large dipoles more than r²SCAN's do, so it probably exaggerates differences between layers. The slab's free faces can set its gap. The melt's height is fixed by an assumed volume for each oxide, which the added thickness mostly repeats.", "note": "This is one small glass. Its step scatters from glass to glass by 0.6 to 1.2 V, depending on the layer, so only the mean of many is a prediction. A state's shares are as our DFT code divides it among the atoms, and another division would give other shares.", "caution": "Some of these results are doubtful; see the notes after them.", "zero_of_the_shifts": "The blank only adds HfO₂ to HfO₂, which should shift nothing, yet its vacuum step lies 0.26 ± 0.05 V from that of the stack with no layer, for an unknown cause. So the zero of these shifts is unsure by about that much, and those from the blank were mostly more negative than the measured ones.", "threshold_shift_of_all_cells_V": {"mean": -0.799, "standard_error": 0.088, "cells": 126, "mean_from_the_stack_with_no_layer": -0.53}, "r2SCAN": {"vacuum_step_hafnia_less_silica_eV": -0.199, "slab_gap_eV": 4.166, "highest_filled_state_shares": {"O": 0.95, "Si": 0.0, "Hf": 0.04, "Sm": 0.01, "Rb": 0.0}, "lowest_empty_state_shares": {"O": 0.63, "Si": 0.17, "Hf": 0.02, "Sm": 0.08, "Rb": 0.11}, "threshold_shift_V": -0.575, "largest_force_left_eV_per_angstrom": 0.431, "dopants": {"Rb": {"effective_coordination_number": 5.54, "oxygen_bond_angstrom": 2.965, "share_of_its_oxygens_on_Si": 0.83, "share_of_its_oxygens_on_Hf": 0.33}, "Sm": {"effective_coordination_number": 5.32, "oxygen_bond_angstrom": 2.318, "share_of_its_oxygens_on_Si": 0.39, "share_of_its_oxygens_on_Hf": 0.71}}, "Si_O_Si_bridges": 42, "oxygens_on_one_Si": 12, "O_O_bonds": 0}, "structure_from_the_learned_potentials": {"cell_angstrom": [10.5, 10.5, 29.0], "elements": "O O O O O O Si O O O O Si O Si O O O O O O Si Si O O O Si O O Si Si O O Si O O O Si Si O O O Si O Si O Si O O O O O Si Si Si O O Si Si O Si O Si O Si O O O Si O O O Si O O O Hf O O O Hf Hf Hf O O O Hf Hf O O O O O O O O O O O Hf O O Hf O Hf O Hf O O Hf Hf O O Hf O O Hf Hf Hf O O O O O Hf Hf Hf O O O O O O Hf O O O Hf Hf O O Hf Hf O O O Sm O O Rb O O Sm O Sm O Sm O Rb Sm O Sm O", "tags": "100011010110110101000100011010111101001101001011100110001101101100100010121122221211212212122221111112212112212121122112222121111212211211122212111111111111111111", "positions_angstrom": [[1.969, 4.805, 12.669], [0.661, 9.747, 8.125], [6.392, 0.08, 5.86], [7.056, 6.276, 7.75], [8.394, 1.843, 9.374], [6.441, 4.608, 9.59], [3.548, 4.322, 8.371], [1.184, 1.474, 12.778], [1.014, 5.761, 5.502], [1.889, 9.474, 10.694], [8.188, 9.624, 13.588], [2.032, 4.522, 5.801], [3.293, 7.613, 11.878], [6.111, 8.904, 9.757], [0.21, 8.219, 6.007], [9.357, 0.911, 11.597], [8.786, 9.761, 6.849], [3.977, 5.371, 9.55], [6.623, 9.384, 8.274], [3.448, 2.837, 9.019], [7.683, 5.137, 8.68], [3.087, 8.365, 10.498], [4.848, 4.446, 7.402], [6.923, 8.059, 5.924], [3.56, 4.6, 5.149], [0.886, 6.734, 9.316], [6.374, 7.637, 14.144], [0.083, 6.417, 7.913], [1.533, 10.349, 9.385], [8.781, 2.547, 7.874], [6.11, 7.252, 10.025], [5.226, 5.384, 11.842], [2.669, 1.832, 16.722], [2.914, 3.248, 17.496], [0.452, 0.403, 5.746], [0.155, 3.29, 11.266], [10.4, 6.648, 6.303], [6.131, 1.59, 6.427], [1.176, 5.321, 10.083], [8.141, 7.459, 11.968], [1.228, 3.154, 5.352], [0.823, 4.737, 11.558], [7.602, 1.926, 6.986], [0.953, 1.858, 6.313], [10.34, 7.539, 10.309], [5.069, 4.354, 5.795], [8.634, 5.731, 9.872], [4.523, 9.118, 10.114], [7.039, 1.754, 11.9], [2.431, 1.623, 6.922], [10.278, 2.245, 7.367], [0.592, 1.852, 14.293], [0.283, 1.696, 11.414], [3.51, 1.493, 8.114], [5.62, 2.829, 5.475], [5.017, 1.381, 7.58], [7.767, 8.047, 13.477], [7.885, 1.003, 10.747], [8.871, 6.285, 5.817], [5.44, 5.725, 10.298], [0.896, 1.198, 10.004], [7.275, 6.494, 6.158], [10.023, 5.652, 12.131], [9.196, 6.65, 11.068], [2.263, 4.556, 7.413], [8.531, 4.134, 7.742], [7.106, 10.014, 10.557], [10.399, 9.663, 6.679], [6.222, 5.468, 5.403], [3.064, 0.186, 8.924], [2.328, 7.515, 9.257], [7.186, 9.444, 6.739], [8.097, 9.181, 16.287], [4.009, 10.166, 23.839], [3.98, 8.991, 19.975], [9.309, 7.786, 19.714], [9.245, 2.519, 21.837], [7.505, 7.726, 23.793], [7.511, 10.169, 23.842], [5.756, 3.767, 23.421], [5.613, 2.522, 19.75], [7.508, 1.108, 22.316], [7.521, 1.684, 20.126], [6.166, 4.069, 18.682], [4.007, 2.473, 23.788], [0.27, 10.346, 18.537], [4.011, 6.353, 22.316], [9.258, 10.489, 22.028], [2.41, 6.197, 18.062], [4.006, 4.916, 23.847], [0.337, 9.136, 16.94], [2.251, 2.513, 21.836], [0.511, 4.913, 23.851], [9.253, 7.767, 21.836], [5.76, 10.49, 22.024], [8.766, 3.873, 18.216], [0.626, 3.699, 19.509], [5.588, 6.627, 17.931], [4.182, 10.303, 18.397], [7.475, 6.965, 20.224], [1.093, 8.303, 14.639], [5.761, 9.018, 23.414], [5.754, 2.516, 21.833], [4.323, 4.987, 18.037], [7.506, 4.918, 23.851], [9.361, 2.546, 19.6], [1.941, 1.1, 18.068], [0.501, 2.471, 23.792], [9.255, 3.768, 23.426], [5.639, 7.702, 19.661], [5.76, 5.237, 22.032], [5.654, 1.339, 18.171], [7.508, 6.356, 22.321], [4.075, 6.45, 20.149], [5.917, 9.247, 18.3], [2.262, 9.015, 23.414], [0.512, 6.35, 22.319], [9.876, 9.133, 15.188], [3.888, 3.788, 19.755], [2.267, 7.762, 21.829], [7.501, 2.475, 23.794], [4.015, 7.724, 23.787], [9.26, 5.241, 22.039], [2.402, 7.676, 19.591], [4.008, 1.104, 22.314], [2.26, 2.592, 19.631], [0.458, 6.479, 20.09], [8.868, 9.601, 19.1], [0.506, 1.252, 20.207], [0.517, 7.721, 23.786], [9.478, 1.333, 18.014], [2.26, 5.235, 22.029], [9.259, 9.02, 23.419], [3.787, 0.723, 16.45], [8.05, 5.092, 15.758], [0.509, 10.162, 23.845], [7.099, 3.704, 16.821], [1.979, 7.495, 16.271], [3.914, 1.197, 20.078], [2.256, 10.487, 22.025], [0.507, 1.103, 22.318], [2.258, 3.767, 23.422], [9.031, 6.88, 17.964], [5.761, 7.766, 21.829], [3.5, 6.97, 15.216], [7.252, 7.159, 16.429], [0.668, 5.875, 16.062], [9.985, 3.032, 14.139], [4.09, 9.599, 14.209], [10.147, 0.596, 14.717], [5.273, 4.407, 16.361], [3.729, 6.111, 13.261], [0.774, 8.913, 19.789], [9.857, 5.301, 14.53], [8.937, 7.356, 14.462], [0.068, 5.312, 18.128], [7.383, 1.964, 15.832], [4.369, 2.633, 11.664], [8.152, 1.344, 13.866], [1.777, 2.075, 15.362], [7.534, 0.237, 17.694], [2.842, 8.764, 17.756]]}, "structure_after_r2SCAN": {"cell_angstrom": [10.5, 10.5, 29.0], "elements": "O O O O O O Si O O O O Si O Si O O O O O O Si Si O O O Si O O Si Si O O Si O O O Si Si O O O Si O Si O Si O O O O O Si Si Si O O Si Si O Si O Si O Si O O O Si O O O Si O O O Hf O O O Hf Hf Hf O O O Hf Hf O O O O O O O O O O O Hf O O Hf O Hf O Hf O O Hf Hf O O Hf O O Hf Hf Hf O O O O O Hf Hf Hf O O O O O O Hf O O O Hf Hf O O Hf Hf O O O Sm O O Rb O O Sm O Sm O Sm O Rb Sm O Sm O", "tags": "100011010110110101000100011010111101001101001011100110001101101100100010121122221211212212122221111112212112212121122112222121111212211211122212111111111111111111", "positions_angstrom": [[2.036, 4.666, 12.551], [0.661, 9.747, 8.125], [6.392, 0.08, 5.86], [7.056, 6.276, 7.75], [8.384, 1.817, 9.339], [6.445, 4.565, 9.538], [3.548, 4.322, 8.371], [1.082, 1.31, 12.708], [1.014, 5.761, 5.502], [1.913, 9.427, 10.674], [7.854, 9.334, 13.48], [2.032, 4.522, 5.801], [3.252, 7.498, 11.783], [6.098, 8.852, 9.734], [0.21, 8.219, 6.007], [9.273, 0.838, 11.526], [8.786, 9.761, 6.849], [3.98, 5.376, 9.532], [6.623, 9.384, 8.274], [3.448, 2.837, 9.019], [7.683, 5.137, 8.68], [3.087, 8.289, 10.431], [4.848, 4.446, 7.402], [6.923, 8.059, 5.924], [3.56, 4.6, 5.149], [0.894, 6.701, 9.299], [5.903, 7.367, 13.704], [0.083, 6.417, 7.913], [1.541, 10.322, 9.38], [8.781, 2.547, 7.874], [6.092, 7.204, 9.992], [5.311, 5.233, 11.784], [2.442, 1.365, 16.631], [2.707, 2.791, 17.365], [0.452, 0.403, 5.746], [0.127, 3.232, 11.222], [10.4, 6.648, 6.303], [6.131, 1.59, 6.427], [1.197, 5.268, 10.013], [8.051, 7.316, 11.83], [1.228, 3.154, 5.352], [0.863, 4.663, 11.488], [7.602, 1.926, 6.986], [0.953, 1.858, 6.313], [10.36, 7.508, 10.3], [5.069, 4.354, 5.795], [8.678, 5.685, 9.816], [4.506, 9.058, 10.053], [6.924, 1.717, 11.764], [2.431, 1.623, 6.922], [10.278, 2.245, 7.367], [0.365, 1.519, 14.201], [0.196, 1.635, 11.361], [3.51, 1.493, 8.114], [5.62, 2.829, 5.475], [5.017, 1.381, 7.58], [7.384, 7.78, 13.278], [7.824, 0.96, 10.668], [8.871, 6.285, 5.817], [5.453, 5.666, 10.272], [0.856, 1.146, 9.975], [7.275, 6.494, 6.158], [10.054, 5.58, 12.034], [9.215, 6.591, 11.021], [2.263, 4.556, 7.413], [8.531, 4.134, 7.742], [7.089, 9.948, 10.535], [10.399, 9.663, 6.679], [6.222, 5.468, 5.403], [3.064, 0.186, 8.924], [2.317, 7.496, 9.174], [7.186, 9.444, 6.739], [7.878, 8.814, 16.144], [3.751, 9.547, 23.704], [3.744, 8.444, 19.868], [9.07, 7.265, 19.601], [8.987, 1.9, 21.703], [7.247, 7.107, 23.659], [7.253, 9.549, 23.707], [5.498, 3.148, 23.287], [5.323, 2.006, 19.627], [7.25, 0.489, 22.182], [7.246, 1.108, 19.925], [5.85, 3.58, 18.575], [3.748, 1.854, 23.654], [0.087, 9.792, 18.397], [3.753, 5.734, 22.181], [9.0, 9.87, 21.893], [2.209, 5.782, 17.92], [3.747, 4.297, 23.712], [0.156, 8.787, 16.622], [1.993, 1.894, 21.702], [0.253, 4.294, 23.717], [8.995, 7.148, 21.701], [5.502, 9.871, 21.89], [8.439, 3.319, 18.185], [0.363, 3.123, 19.448], [5.285, 6.137, 17.841], [3.903, 9.771, 18.287], [7.231, 6.41, 20.064], [0.476, 7.479, 14.47], [5.502, 8.399, 23.279], [5.496, 1.897, 21.699], [4.022, 4.504, 17.962], [7.248, 4.298, 23.716], [9.125, 1.966, 19.499], [1.705, 0.648, 17.959], [0.243, 1.852, 23.657], [8.997, 3.148, 23.291], [5.386, 7.174, 19.555], [5.502, 4.618, 21.897], [5.27, 0.856, 18.042], [7.25, 5.737, 22.187], [3.827, 5.882, 20.014], [5.659, 8.718, 18.162], [2.004, 8.396, 23.28], [0.254, 5.731, 22.184], [9.515, 8.734, 14.974], [3.604, 3.243, 19.671], [2.009, 7.143, 21.695], [7.242, 1.855, 23.66], [3.757, 7.104, 23.652], [9.001, 4.622, 21.905], [2.137, 7.155, 19.511], [3.75, 0.485, 22.179], [2.005, 2.042, 19.563], [0.2, 5.912, 19.955], [8.677, 9.072, 18.927], [0.269, 0.647, 20.083], [0.258, 7.102, 23.651], [9.345, 0.827, 17.878], [2.001, 4.616, 21.894], [9.001, 8.4, 23.285], [3.488, 0.205, 16.295], [7.87, 4.704, 15.72], [0.251, 9.543, 23.71], [6.841, 3.353, 16.74], [1.612, 7.12, 16.209], [3.646, 0.63, 19.978], [1.998, 9.868, 21.891], [0.249, 0.484, 22.184], [1.999, 3.147, 23.287], [8.835, 6.451, 17.789], [5.502, 7.146, 21.695], [3.193, 7.064, 15.188], [6.963, 6.779, 16.381], [0.62, 5.293, 15.968], [9.764, 2.693, 14.08], [2.855, 9.579, 13.784], [9.984, 0.172, 14.446], [5.018, 4.082, 16.214], [3.891, 6.089, 13.314], [0.473, 8.348, 19.693], [9.71, 5.12, 14.381], [8.38, 7.0, 14.347], [-0.203, 4.721, 17.974], [7.116, 1.627, 15.805], [4.274, 2.598, 11.725], [7.891, 1.11, 13.784], [1.521, 1.651, 15.304], [7.265, -0.143, 17.613], [2.384, 8.387, 17.782]]}, "notes_on_the_results": {"known_limit": "Where our DFT code holds a lanthanide's 4f shell in the core, it uses pslibrary's PAW files with an added f projector. That projector was set by agreement with VASP, so a repeat in VASP isn't wholly independent. "}, "run_times": ["melt and quench of 2 cells with the learned potential PET-MAD, 64 runs (162 atoms): 2,104 to 6,999 s each on 4 vCPUs (AMD EPYC, Intel Xeon).", "r²SCAN relaxation in our DFT code, 127 runs (162 atoms): 196 to 1,359 s each on 16 vCPUs (AMD EPYC, Intel Xeon).", "HSE06 single point in our DFT code, 4 runs (162 atoms): 490 to 1,117 s each on 16 vCPUs (AMD EPYC, Intel Xeon)."]}